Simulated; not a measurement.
{"formula": "Sr2MgIrO6", "space_group": "Fm-3m", "property": "quasiparticle band gap", "method": {"name": "G₀W₀ from HSE06, without phonons or spin–orbit coupling", "program": "VASP 6.6.1", "known_error": "We have no test on such magnets, and in our tests on 15 magnetic insulators of 3d metals, G₀W₀ from HSE06 was within 0.45 eV of the measured gap, mostly an optical one, in five of divalent manganese, and 0.8 to 1.8 eV too wide in the others, but in one more, which r²SCAN leaves nearly without a gap, it was 1.1 eV too narrow."}, "notes": ["The remaining notes are on the crystal's structure and ground state.", "The magnetic orders were compared without spin–orbit coupling, which is strong on Ir, and can change which is lowest.", "r²SCAN can choose the wrong magnetic order, or give one to a crystal that really has none."], "caution": "The crystal's structure or ground state is in some doubt; see the notes after the results.", "values": {"band_gap_eV": null}, "structure": {"cell": {"a": 7.882}, "sites": [["Sr", "8c", 0.25, 0.25, 0.25], ["Mg", "4a", 0, 0, 0], ["Ir", "4b", 0.5, 0.5, 0.5], ["O", "24e", 0.2569, 0, 0]], "relaxed_in": "r²SCAN", "starting_structure": "a calculated one from the Materials Project"}, "ground_state": {"method": "r²SCAN", "program": "our DFT code", "energy_above_hull_meV_per_atom": 0, "band_gap_eV": 0.21, "band_gap_with_spin_orbit_eV": 0.27, "magnetic_order": "antiferromagnetic"}, "notes_on_the_results": {"notes": ["G₀W₀ gives no result, since VASP's run in HSE06 ended with no gap, and so would screen the crystal as a metal. The ground state has a gap, so that run settled in another state.", "The remaining notes are on the crystal's structure and ground state.", "Without a U, the gap in r²SCAN of a compound with moments on an open d shell can be several times too narrow."]}, "run_times": {"this_property": ["Our DFT code, HSE06 single point (20 atoms, 32 k-points, spin-polarised): 15 s on 16 vCPUs (AMD EPYC)."]}}